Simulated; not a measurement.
{"formula": "TlC3H2S", "space_group": "P-1", "property": "electric field gradients and quadrupole couplings", "method": {"name": "r²SCAN", "program": "dft", "known_error": "In our tests on 74 crystals, 83 quadrupole couplings of various elements lay typically 10% from the measured ones, and within 25% four times in five, though small ones can be far off."}, "notes": ["The gradients are for atoms at rest. Vzz is the tensor's principal value of largest size. A coupling is the size of eQVzz/h, for the isotope's tabulated quadrupole moment Q (Stone, IAEA, INDC(NDS)-0833, 2021). A site's number counts its element's sites in the structure's order.", "Spin–orbit coupling is left out, which can move the gradients at and beside Tl. In our tests it moved some heavy elements' by next to nothing, and Bi's in Bi₂Se₃ by over half.", "We haven't compared a gradient at Tl1 and Tl2 with measurement, so the known error doesn't cover it.", "Our tests had no ²H. Where water or a CH₃, NH₃ or NH₄ group turns, a measured coupling is an average, and can be far smaller.", "The remaining notes are on the crystal's structure and ground state.", "The gap in r²SCAN is typically 20 to 30% too narrow, by our tests.", "With spin–orbit coupling a gap in r²SCAN is usually too narrow, so it needn't be nearer the real one than the gap without."], "caution": "Some of these results are doubtful; see the notes after them.", "structure": {"cell": {"a": 6.598, "b": 6.981, "c": 9.55, "alpha": 71.03, "beta": 86.77, "gamma": 89.52}, "sites": [["Tl", "2i", 0.0426, 0.1181, 0.1377], ["Tl", "2i", 0.4995, 0.384, 0.8578], ["C", "2i", 0.0182, 0.5187, 0.3473], ["C", "2i", 0.1168, 0.3611, 0.6], ["C", "2i", 0.1346, 0.3789, 0.4507], ["C", "2i", 0.3637, 0.8625, 0.5953], ["C", "2i", 0.3782, 0.8824, 0.4457], ["C", "2i", 0.4849, 0.9793, 0.6534], ["H", "2i", 0.2092, 0.2514, 0.6768], ["H", "2i", 0.2567, 0.7531, 0.6684], ["H", "2i", 0.2825, 0.7879, 0.4059], ["H", "2i", 0.2396, 0.2819, 0.4147], ["S", "2i", 0.0407, 0.5401, 0.1577], ["S", "2i", 0.4614, 0.9589, 0.8425]], "relaxed_in": "r²SCAN", "starting_structure": "a measured one from the Crystallography Open Database"}, "values": {"sites": {"Tl1": {"Vzz_1e21_V_per_m2": 12.8, "asymmetry": 0.95}, "Tl2": {"Vzz_1e21_V_per_m2": 14.1, "asymmetry": 0.4}, "C1": {"Vzz_1e21_V_per_m2": -2.46, "asymmetry": 0.45}, "C2": {"Vzz_1e21_V_per_m2": 2.62, "asymmetry": 0.13}, "C3": {"Vzz_1e21_V_per_m2": 2.6, "asymmetry": 0.14}, "C4": {"Vzz_1e21_V_per_m2": 2.58, "asymmetry": 0.15}, "C5": {"Vzz_1e21_V_per_m2": 2.58, "asymmetry": 0.15}, "C6": {"Vzz_1e21_V_per_m2": -2.42, "asymmetry": 0.5}, "H1": {"Vzz_1e21_V_per_m2": 2.83, "asymmetry": 0.05, "isotope": "2H", "quadrupole_coupling_size_MHz": 0.195, "highest_NQR_line_MHz": 0.149}, "H2": {"Vzz_1e21_V_per_m2": 2.84, "asymmetry": 0.06, "isotope": "2H", "quadrupole_coupling_size_MHz": 0.196, "highest_NQR_line_MHz": 0.15}, "H3": {"Vzz_1e21_V_per_m2": 2.86, "asymmetry": 0.07, "isotope": "2H", "quadrupole_coupling_size_MHz": 0.198, "highest_NQR_line_MHz": 0.151}, "H4": {"Vzz_1e21_V_per_m2": 2.86, "asymmetry": 0.07, "isotope": "2H", "quadrupole_coupling_size_MHz": 0.197, "highest_NQR_line_MHz": 0.151}, "S1": {"Vzz_1e21_V_per_m2": 17.5, "asymmetry": 0.25, "Vzz_axis": "towards a neighbouring C", "isotope": "33S", "quadrupole_coupling_size_MHz": 29.3, "highest_NQR_line_MHz": 14.8}, "S2": {"Vzz_1e21_V_per_m2": 17.6, "asymmetry": 0.31, "Vzz_axis": "towards a neighbouring C", "isotope": "33S", "quadrupole_coupling_size_MHz": 29.6, "highest_NQR_line_MHz": 15.0}}}, "ground_state": {"method": "r²SCAN", "program": "dft", "energy_above_hull_meV_per_atom": 143, "magnetic_order": "none"}, "notes_on_the_results": {"notes": ["By Löwdin's projections, S1's p orbital along the axis of Vzz holds 1.09 electrons, and the two across it 1.66 each on average; S2's p orbital along the axis of Vzz holds 1.09 electrons, and the two across it 1.66 each on average. These counts move charge from anions to cations, so they compare only between sites with like neighbours, and to about 0.03 electron. In our tests such counts followed large changes of a gradient, but not always those of about 10%.", "Where the asymmetry is near 1, Vzz's sign and axis say little."]}, "run_times": {"this_property": ["r²SCAN single point with electric field gradients (28 atoms, 120 k-points): 11 s on 16 vCPUs (AMD EPYC).", "r²SCAN single point (28 atoms, 120 k-points): 25 s on 16 vCPUs (AMD EPYC).", "Together these used 9.6 vCPU-minutes."]}}